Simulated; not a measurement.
{"material": "amorphous SnO₂ on 4H-SiC", "family": "amorphous insulators on GaN and silicon carbide", "design": {"channel": "4H-SiC", "host": "Sn", "guest": null, "share": 0.4, "nitrogen": 0}, "what": "one periodic stack of amorphous SnO₂ and 4H-SiC(0001), with two interfaces", "formula": "Sn34C120H24O80Si120", "method": "Quenched from the melt with the learned potential PET-MAD, and partly relaxed in r²SCAN with the channel's inner planes held. The barriers use this stack's line-up, HSE06 edges for the channel, and dielectric-dependent PBE0 edges for the vibrating glass. The channel is two mirrored halves, whose backs are capped with hydrogen and face each other across a gap.", "check_against_measurements": {"summary": "Barriers for holes were compared with 18 photoemission values from three groups, mostly of simple oxides on GaN. A change of insulator within one group's values was 0.63 eV off, against 1.03 eV for predicting no change, but among the metal oxides alone it was hardly better than predicting no change. Barriers for electrons failed the same check (1.6 eV off, no better than no change), and oxynitrides, the interface's own dipole and the other properties are unchecked.", "properties": {"barrier for holes": {"bar": "missed, with an error in a change of 0.63 eV, where 0.5 was allowed and predicting no change gives 1.03", "least_change_taken_as_resolved": "0.65 eV"}}, "failed": {"barrier for electrons": "an error in a change of 1.63 eV, against a bar of 0.50 and 1.60 for predicting no change"}}, "known_limit": "Against 12 measured cases on GaN and SiC, ten of this method's conduction edges were within about 0.8 eV, as often high as low. MgO's was about 3 eV too low, and that of an oxide of Al and Ti 1.5 eV too high. So a change in the barrier for electrons between insulators was no better than predicting none.", "caveats": ["By our own rule, a cell is partly crystallised if its cations' strongest Bragg peak is over half a perfect crystal's. Glassy ones have 0.15 to 0.4 of it, and some lie between.", "The hybrid's gaps of these glasses can miss those of real films by about 2 eV either way. Silica's is 9.9 eV against a measured 8.9 (Afanas'ev and Stesmans, 2000), and MgO's barriers on GaN are 2.3 eV for holes and 0.1 for electrons, against a measured 1.2 and 2.8 (Supardan and colleagues, 2019)."], "quench_ps": 13.8, "partly_crystallised": false, "strongest_bragg_peak_of_the_cations": 0.387, "barriers_ev": {"electrons": -2.288, "holes": 2.039}, "r2scan_gap_at_one_k_point_ev": 0.539, "largest_force_left_ev_angstrom": 0.079, "structure_from_learned_potential": {"lattice_angstrom": [[9.228, 5.328, 0.0], [-9.228, 5.328, 0.0], [0.0, 0.0, 45.652]], "sites_fractional": [["Si", 0.999, 0.5013, 0.5996], ["Si", 0.1677, 0.8367, 0.5984], ["Si", 0.0024, 0.0044, 0.6001], ["Si", 0.1681, 0.338, 0.6008], ["Si", 0.335, 0.6693, 0.5991], ["Si", 0.3339, 0.1688, 0.6007], ["Si", 0.5028, 0.4996, 0.6012], ["Si", 0.669, 0.8391, 0.6006], ["Si", 0.5006, 0.0008, 0.5997], ["Si", 0.6681, 0.3341, 0.6008], ["Si", 0.8351, 0.6701, 0.6], ["Si", 0.8358, 0.1703, 0.6001], ["C", 0.1663, 0.6679, 0.586], ["C", 0.3343, 0.0028, 0.5861], ["C", 0.1686, 0.1708, 0.5868], ["C", 0.3361, 0.5021, 0.5869], ["C", 0.501, 0.8348, 0.5859], ["C", 0.5015, 0.3332, 0.5868], ["C", 0.6674, 0.6695, 0.5873], ["C", 0.8361, 0.0041, 0.5864], ["C", 0.6683, 0.1681, 0.5866], ["C", 0.8331, 0.5014, 0.5864], ["C", 0.0014, 0.8372, 0.586], ["C", 0.0012, 0.3364, 0.5863], ["Si", 0.1663, 0.6666, 0.5449], ["Si", 0.3335, 0.0008, 0.545], ["Si", 0.167, 0.1675, 0.5455], ["Si", 0.334, 0.5002, 0.5455], ["Si", 0.5002, 0.8334, 0.545], ["Si", 0.5002, 0.3331, 0.5455], ["Si", 0.6664, 0.6671, 0.5457], ["Si", 0.8338, 0.0007, 0.5452], ["Si", 0.667, 0.167, 0.5453], ["Si", 0.833, 0.5, 0.5452], ["Si", 0.0001, 0.8341, 0.545], ["Si", 0.0001, 0.3337, 0.5452], ["C", 0.1667, 0.5, 0.5315], ["C", 0.3333, 0.8333, 0.5315], ["C", 0.1667, 1.0, 0.5315], ["C", 0.3333, 0.3333, 0.5315], ["C", 0.5, 0.6667, 0.5315], ["C", 0.5, 0.1667, 0.5315], ["C", 0.6667, 0.5, 0.5315], ["C", 0.8333, 0.8333, 0.5315], ["C", 0.6667, 1.0, 0.5315], ["C", 0.8333, 0.3333, 0.5315], ["C", 0.0, 0.6667, 0.5315], ["C", 0.0, 0.1667, 0.5315], ["Si", 0.1667, 0.5, 0.49], ["Si", 0.3333, 0.8333, 0.49], ["Si", 0.1667, 1.0, 0.49], ["Si", 0.3333, 0.3333, 0.49], ["Si", 0.5, 0.6667, 0.49], ["Si", 0.5, 0.1667, 0.49], ["Si", 0.6667, 0.5, 0.49], ["Si", 0.8333, 0.8333, 0.49], ["Si", 0.6667, 1.0, 0.49], ["Si", 0.8333, 0.3333, 0.49], ["Si", 0.0, 0.6667, 0.49], ["Si", 0.0, 0.1667, 0.49], ["C", 0.1667, 0.6667, 0.4762], ["C", 0.3333, 0.0, 0.4762], ["C", 0.1667, 0.1667, 0.4762], ["C", 0.3333, 0.5, 0.4762], ["C", 0.5, 0.8333, 0.4762], ["C", 0.5, 0.3333, 0.4762], ["C", 0.6667, 0.6667, 0.4762], ["C", 0.8333, 0.0, 0.4762], ["C", 0.6667, 0.1667, 0.4762], ["C", 0.8333, 0.5, 0.4762], ["C", 0.0, 0.8333, 0.4762], ["C", 0.0, 0.3333, 0.4762], ["Si", 0.1667, 0.6667, 0.4348], ["Si", 0.3333, 0.0, 0.4348], ["Si", 0.1667, 0.1667, 0.4348], ["Si", 0.3333, 0.5, 0.4348], ["Si", 0.5, 0.8333, 0.4348], ["Si", 0.5, 0.3333, 0.4348], ["Si", 0.6667, 0.6667, 0.4348], ["Si", 0.8333, 0.0, 0.4348], ["Si", 0.6667, 0.1667, 0.4348], ["Si", 0.8333, 0.5, 0.4348], ["Si", 0.0, 0.8333, 0.4348], ["Si", 0.0, 0.3333, 0.4348], ["C", 1.0, 0.5, 0.4212], ["C", 0.1667, 0.8333, 0.4212], ["C", 0.0, 0.0, 0.4212], ["C", 0.1667, 0.3333, 0.4212], ["C", 0.3333, 0.6667, 0.4212], ["C", 0.3333, 0.1667, 0.4212], ["C", 0.5, 0.5, 0.4212], ["C", 0.6667, 0.8333, 0.4212], ["C", 0.5, 1.0, 0.4212], ["C", 0.6667, 0.3333, 0.4212], ["C", 0.8333, 0.6667, 0.4212], ["C", 0.8333, 0.1667, 0.4212], ["Si", 1.0, 0.5, 0.3797], ["Si", 0.1667, 0.8333, 0.3797], ["Si", 0.0, 0.0, 0.3797], ["Si", 0.1667, 0.3333, 0.3797], ["Si", 0.3333, 0.6667, 0.3797], ["Si", 0.3333, 0.1667, 0.3797], ["Si", 0.5, 0.5, 0.3797], ["Si", 0.6667, 0.8333, 0.3797], ["Si", 0.5, 1.0, 0.3797], ["Si", 0.6667, 0.3333, 0.3797], ["Si", 0.8333, 0.6667, 0.3797], ["Si", 0.8333, 0.1667, 0.3797], ["C", 0.1667, 0.6667, 0.3659], ["C", 0.3333, 0.0, 0.3659], ["C", 0.1667, 0.1667, 0.3659], ["C", 0.3333, 0.5, 0.3659], ["C", 0.5, 0.8333, 0.3659], ["C", 0.5, 0.3333, 0.3659], ["C", 0.6667, 0.6667, 0.3659], ["C", 0.8333, 0.0, 0.3659], ["C", 0.6667, 0.1667, 0.3659], ["C", 0.8333, 0.5, 0.3659], ["C", 0.0, 0.8333, 0.3659], ["C", 0.0, 0.3333, 0.3659], ["H", 0.1667, 0.6667, 0.3424], ["H", 0.3333, 0.0, 0.3424], ["H", 0.1667, 0.1667, 0.3424], ["H", 0.3333, 0.5, 0.3424], ["H", 0.5, 0.8333, 0.3424], ["H", 0.5, 0.3333, 0.3424], ["H", 0.6667, 0.6667, 0.3424], ["H", 0.8333, 0.0, 0.3424], ["H", 0.6667, 0.1667, 0.3424], ["H", 0.8333, 0.5, 0.3424], ["H", 0.0, 0.8333, 0.3424], ["H", 0.0, 0.3333, 0.3424], ["Si", 0.0013, 0.4943, 0.9983], ["Si", 0.1639, 0.8317, 0.0013], ["Si", 0.9948, 0.9904, 0.998], ["Si", 0.166, 0.3286, 0.9998], ["Si", 0.3306, 0.6669, 0.0005], ["Si", 0.333, 0.166, 0.0007], ["Si", 0.4989, 0.4994, 0.9995], ["Si", 0.6632, 0.8292, 0.999], ["Si", 0.4994, 0.9973, 1.0], ["Si", 0.6627, 0.3321, 0.9981], ["Si", 0.8321, 0.6617, 0.9997], ["Si", 0.8315, 0.1639, 0.9991], ["C", 0.1628, 0.6635, 0.0137], ["C", 0.333, 0.9985, 0.014], ["C", 0.1633, 0.1606, 0.0132], ["C", 0.3315, 0.499, 0.0133], ["C", 0.4986, 0.8315, 0.0141], ["C", 0.4983, 0.3328, 0.0141], ["C", 0.6658, 0.6645, 0.0135], ["C", 0.8312, 0.9968, 0.0128], ["C", 0.6652, 0.1654, 0.0128], ["C", 0.8335, 0.4947, 0.0127], ["C", 0.9975, 0.8293, 0.0144], ["C", 0.999, 0.3294, 0.0136], ["Si", 0.1653, 0.6656, 0.055], ["Si", 0.3335, 1.0, 0.0552], ["Si", 0.1656, 0.1653, 0.0547], ["Si", 0.3332, 0.4999, 0.0547], ["Si", 0.5001, 0.8332, 0.0551], ["Si", 0.5, 0.3336, 0.055], ["Si", 0.6666, 0.6664, 0.0547], ["Si", 0.8331, 0.9994, 0.0543], ["Si", 0.6666, 0.1668, 0.0545], ["Si", 0.8335, 0.4988, 0.0543], ["Si", 0.9993, 0.8328, 0.0551], ["Si", 0.9996, 0.3327, 0.0547], ["C", 0.1667, 0.5, 0.0688], ["C", 0.3333, 0.8333, 0.0688], ["C", 0.1667, 1.0, 0.0688], ["C", 0.3333, 0.3333, 0.0688], ["C", 0.5, 0.6667, 0.0688], ["C", 0.5, 0.1667, 0.0688], ["C", 0.6667, 0.5, 0.0688], ["C", 0.8333, 0.8333, 0.0688], ["C", 0.6667, 1.0, 0.0688], ["C", 0.8333, 0.3333, 0.0688], ["C", 0.0, 0.6667, 0.0688], ["C", 0.0, 0.1667, 0.0688], ["Si", 0.1667, 0.5, 0.1103], ["Si", 0.3333, 0.8333, 0.1103], ["Si", 0.1667, 1.0, 0.1103], ["Si", 0.3333, 0.3333, 0.1103], ["Si", 0.5, 0.6667, 0.1103], ["Si", 0.5, 0.1667, 0.1103], ["Si", 0.6667, 0.5, 0.1103], ["Si", 0.8333, 0.8333, 0.1103], ["Si", 0.6667, 1.0, 0.1103], ["Si", 0.8333, 0.3333, 0.1103], ["Si", 0.0, 0.6667, 0.1103], ["Si", 0.0, 0.1667, 0.1103], ["C", 0.1667, 0.6667, 0.1241], ["C", 0.3333, 0.0, 0.1241], ["C", 0.1667, 0.1667, 0.1241], ["C", 0.3333, 0.5, 0.1241], ["C", 0.5, 0.8333, 0.1241], ["C", 0.5, 0.3333, 0.1241], ["C", 0.6667, 0.6667, 0.1241], ["C", 0.8333, 0.0, 0.1241], ["C", 0.6667, 0.1667, 0.1241], ["C", 0.8333, 0.5, 0.1241], ["C", 0.0, 0.8333, 0.1241], ["C", 0.0, 0.3333, 0.1241], ["Si", 0.1667, 0.6667, 0.1655], ["Si", 0.3333, 0.0, 0.1655], ["Si", 0.1667, 0.1667, 0.1655], ["Si", 0.3333, 0.5, 0.1655], ["Si", 0.5, 0.8333, 0.1655], ["Si", 0.5, 0.3333, 0.1655], ["Si", 0.6667, 0.6667, 0.1655], ["Si", 0.8333, 0.0, 0.1655], ["Si", 0.6667, 0.1667, 0.1655], ["Si", 0.8333, 0.5, 0.1655], ["Si", 0.0, 0.8333, 0.1655], ["Si", 0.0, 0.3333, 0.1655], ["C", 1.0, 0.5, 0.1791], ["C", 0.1667, 0.8333, 0.1791], ["C", 0.0, 0.0, 0.1791], ["C", 0.1667, 0.3333, 0.1791], ["C", 0.3333, 0.6667, 0.1791], ["C", 0.3333, 0.1667, 0.1791], ["C", 0.5, 0.5, 0.1791], ["C", 0.6667, 0.8333, 0.1791], ["C", 0.5, 1.0, 0.1791], ["C", 0.6667, 0.3333, 0.1791], ["C", 0.8333, 0.6667, 0.1791], ["C", 0.8333, 0.1667, 0.1791], ["Si", 1.0, 0.5, 0.2206], ["Si", 0.1667, 0.8333, 0.2206], ["Si", 0.0, 0.0, 0.2206], ["Si", 0.1667, 0.3333, 0.2206], ["Si", 0.3333, 0.6667, 0.2206], ["Si", 0.3333, 0.1667, 0.2206], ["Si", 0.5, 0.5, 0.2206], ["Si", 0.6667, 0.8333, 0.2206], ["Si", 0.5, 1.0, 0.2206], ["Si", 0.6667, 0.3333, 0.2206], ["Si", 0.8333, 0.6667, 0.2206], ["Si", 0.8333, 0.1667, 0.2206], ["C", 0.1667, 0.6667, 0.2344], ["C", 0.3333, 0.0, 0.2344], ["C", 0.1667, 0.1667, 0.2344], ["C", 0.3333, 0.5, 0.2344], ["C", 0.5, 0.8333, 0.2344], ["C", 0.5, 0.3333, 0.2344], ["C", 0.6667, 0.6667, 0.2344], ["C", 0.8333, 0.0, 0.2344], ["C", 0.6667, 0.1667, 0.2344], ["C", 0.8333, 0.5, 0.2344], ["C", 0.0, 0.8333, 0.2344], ["C", 0.0, 0.3333, 0.2344], ["H", 0.1667, 0.6667, 0.2579], ["H", 0.3333, 0.0, 0.2579], ["H", 0.1667, 0.1667, 0.2579], ["H", 0.3333, 0.5, 0.2579], ["H", 0.5, 0.8333, 0.2579], ["H", 0.5, 0.3333, 0.2579], ["H", 0.6667, 0.6667, 0.2579], ["H", 0.8333, 0.0, 0.2579], ["H", 0.6667, 0.1667, 0.2579], ["H", 0.8333, 0.5, 0.2579], ["H", 0.0, 0.8333, 0.2579], ["H", 0.0, 0.3333, 0.2579], ["O", 0.8406, 0.1788, 0.6365], ["O", 0.1242, 0.6709, 0.7838], ["O", 0.2915, 0.2423, 0.6904], ["O", 0.1657, 0.3461, 0.6363], ["O", 0.8843, 0.6805, 0.8492], ["O", 0.9734, 0.434, 0.835], ["Sn", 0.3454, 0.8467, 0.661], ["Sn", 0.0036, 0.2865, 0.9395], ["O", 0.8103, 0.7626, 0.9083], ["Sn", 0.3136, 0.6781, 0.7658], ["O", 0.5998, 0.2841, 0.6944], ["O", 0.835, 0.6559, 0.9647], ["Sn", 0.9754, 0.8008, 0.9372], ["O", 0.0437, 0.0702, 0.8087], ["O", 0.1672, 0.3203, 0.9644], ["O", 0.9906, 0.0772, 0.6899], ["O", 0.3436, 0.0039, 0.6854], ["Sn", 0.1781, 0.633, 0.9295], ["O", 0.835, 0.3984, 0.7395], ["Sn", 0.1656, 0.0651, 0.6689], ["O", 0.3299, 0.171, 0.6367], ["O", 0.9948, 0.3601, 0.6875], ["O", 0.0366, 0.8586, 0.6849], ["Sn", 0.3307, 1.0, 0.9391], ["O", 0.0283, 0.6729, 0.9153], ["Sn", 0.724, 0.4852, 0.724], ["O", 0.3408, 0.8437, 0.9177], ["O", 0.4906, 0.5554, 0.862], ["O", 0.6747, 0.8593, 0.6357], ["O", 0.6285, 0.4175, 0.8458], ["Sn", 0.6961, 0.6072, 0.8733], ["O", 0.9846, 0.9671, 0.9628], ["O", 0.1666, 0.6726, 0.6784], ["O", 0.7153, 0.1154, 0.6865], ["O", 0.4703, 0.1717, 0.915], ["O", 0.2012, 0.5638, 0.7311], ["O", 0.5921, 0.1192, 0.7489], ["O", 0.7401, 0.8311, 0.6906], ["O", 0.336, 0.8775, 0.7532], ["O", 0.801, 0.9398, 0.7457], ["Sn", 0.8946, 0.0796, 0.7797], ["Sn", 0.9935, 0.6813, 0.6618], ["O", 0.3432, 0.1673, 0.9644], ["O", 0.6487, 0.334, 0.963], ["O", 0.791, 0.4551, 0.7983], ["Sn", 0.5014, 0.3543, 0.9384], ["O", 0.846, 0.6767, 0.6352], ["Sn", 0.5231, 0.0603, 0.7096], ["O", 0.3613, 0.5296, 0.6821], ["O", 0.3266, 0.3301, 0.9102], ["O", 0.563, 0.2066, 0.809], ["O", 0.6504, 0.8237, 0.9636], ["O", 0.9957, 0.5009, 0.6362], ["Sn", 0.2931, 0.4769, 0.8832], ["Sn", 0.9033, 0.8688, 0.8308], ["O", 0.5125, 0.7032, 0.7441], ["Sn", 0.5437, 0.2495, 0.8749], ["Sn", 0.4927, 0.0221, 0.7865], ["O", 0.312, 0.5369, 0.7925], ["Sn", 0.179, 0.4948, 0.6647], ["O", 0.0228, 0.2495, 0.7563], ["O", 0.4649, 0.8259, 0.7989], ["O", 0.7546, 0.124, 0.7992], ["O", 0.3298, 0.1309, 0.8612], ["O", 0.1653, 0.8394, 0.9651], ["O", 0.4956, 0.9952, 0.6349], ["Sn", 0.9751, 0.6043, 0.8175], ["O", 0.2813, 0.6105, 0.8536], ["Sn", 0.507, 0.8196, 0.9356], ["O", 0.9999, 0.9887, 0.8669], ["O", 0.683, 0.1901, 0.8634], ["O", 0.8484, 0.5167, 0.6855], ["O", 0.3281, 0.686, 0.965], ["O", 0.1694, 0.8392, 0.6349], ["O", 0.0026, 0.0121, 0.6361], ["O", 0.4903, 0.9884, 0.9638], ["O", 0.6291, 0.4394, 0.9017], ["Sn", 0.437, 0.6427, 0.826], ["O", 0.024, 0.4842, 0.9623], ["O", 0.1965, 0.2828, 0.8578], ["O", 0.5957, 0.5325, 0.6977], ["O", 0.5101, 0.4921, 0.6364], ["O", 0.6063, 0.4858, 0.7585], ["Sn", 0.8183, 0.9447, 0.8934], ["O", 0.1014, 0.4354, 0.9081], ["Sn", 0.7929, 0.3153, 0.6686], ["Sn", 0.1739, 0.1419, 0.8911], ["O", 0.979, 0.785, 0.7996], ["O", 0.8264, 0.703, 0.7372], ["O", 0.3719, 0.6267, 0.9153], ["O", 0.1562, 0.9813, 0.9166], ["O", 0.9856, 0.1341, 0.91], ["Sn", 0.4744, 0.3642, 0.6705], ["O", 0.4938, 0.4981, 0.9639], ["O", 0.6038, 0.6174, 0.8065], ["O", 0.8313, 0.1681, 0.9632], ["O", 0.4796, 0.851, 0.6931], ["O", 0.1006, 0.9744, 0.7431], ["Sn", 0.1513, 0.8702, 0.7713], ["O", 0.7809, 0.8782, 0.7981], ["O", 0.2911, 0.0134, 0.7999], ["O", 0.7248, 0.8122, 0.857], ["O", 0.6501, 0.9513, 0.9067], ["Sn", 0.926, 0.9028, 0.7179], ["Sn", 0.8107, 0.0087, 0.6642], ["Sn", 0.5315, 0.6898, 0.7006], ["O", 0.6689, 0.3321, 0.6368], ["Sn", 0.0107, 0.3933, 0.7326], ["O", 0.3719, 0.324, 0.7985], ["Sn", 0.6832, 0.7182, 0.7671], ["Sn", 0.2489, 0.171, 0.824], ["O", 0.326, 0.6729, 0.635], ["Sn", 0.7717, 0.2815, 0.8253], ["Sn", 0.5822, 0.4124, 0.801]]}, "structure_after_r2scan": {"lattice_angstrom": [[9.228, 5.328, 0.0], [-9.228, 5.328, 0.0], [0.0, 0.0, 45.652]], "sites_fractional": [["Si", 0.9984, 0.5004, 0.5996], ["Si", 0.168, 0.8366, 0.5986], ["Si", 0.0015, 0.0039, 0.6001], ["Si", 0.1681, 0.3374, 0.6009], ["Si", 0.3351, 0.6691, 0.5991], ["Si", 0.3334, 0.1676, 0.6002], ["Si", 0.5018, 0.4998, 0.6015], ["Si", 0.6685, 0.8385, 0.6008], ["Si", 0.5005, 0.0005, 0.5999], ["Si", 0.6663, 0.334, 0.6009], ["Si", 0.835, 0.67, 0.6005], ["Si", 0.8355, 0.1705, 0.5999], ["C", 0.166, 0.6674, 0.5864], ["C", 0.3345, 0.0022, 0.5862], ["C", 0.168, 0.17, 0.5869], ["C", 0.3357, 0.502, 0.587], ["C", 0.501, 0.8347, 0.5861], ["C", 0.5008, 0.3335, 0.587], ["C", 0.6673, 0.6692, 0.5877], ["C", 0.8353, 0.0037, 0.5866], ["C", 0.6678, 0.1687, 0.587], ["C", 0.8324, 0.5008, 0.5868], ["C", 0.0012, 0.8367, 0.5863], ["C", 0.0012, 0.336, 0.5864], ["Si", 0.1662, 0.6665, 0.5449], ["Si", 0.3335, 0.0005, 0.5449], ["Si", 0.1669, 0.1673, 0.5453], ["Si", 0.334, 0.5003, 0.5454], ["Si", 0.5002, 0.8333, 0.545], ["Si", 0.5002, 0.3332, 0.5454], ["Si", 0.6664, 0.667, 0.5457], ["Si", 0.8337, 0.0006, 0.5452], ["Si", 0.6668, 0.167, 0.5453], ["Si", 0.8328, 0.4998, 0.5453], ["Si", 0.0, 0.834, 0.545], ["Si", 0.0002, 0.3337, 0.5451], ["C", 0.1667, 0.5, 0.5315], ["C", 0.3333, 0.8333, 0.5315], ["C", 0.1667, 1.0, 0.5315], ["C", 0.3333, 0.3333, 0.5315], ["C", 0.5, 0.6667, 0.5315], ["C", 0.5, 0.1667, 0.5315], ["C", 0.6667, 0.5, 0.5315], ["C", 0.8333, 0.8333, 0.5315], ["C", 0.6667, 1.0, 0.5315], ["C", 0.8333, 0.3333, 0.5315], ["C", 0.0, 0.6667, 0.5315], ["C", 0.0, 0.1667, 0.5315], ["Si", 0.1667, 0.5, 0.49], ["Si", 0.3333, 0.8333, 0.49], ["Si", 0.1667, 1.0, 0.49], ["Si", 0.3333, 0.3333, 0.49], ["Si", 0.5, 0.6667, 0.49], ["Si", 0.5, 0.1667, 0.49], ["Si", 0.6667, 0.5, 0.49], ["Si", 0.8333, 0.8333, 0.49], ["Si", 0.6667, 1.0, 0.49], ["Si", 0.8333, 0.3333, 0.49], ["Si", 0.0, 0.6667, 0.49], ["Si", 0.0, 0.1667, 0.49], ["C", 0.1667, 0.6667, 0.4762], ["C", 0.3333, 0.0, 0.4762], ["C", 0.1667, 0.1667, 0.4762], ["C", 0.3333, 0.5, 0.4762], ["C", 0.5, 0.8333, 0.4762], ["C", 0.5, 0.3333, 0.4762], ["C", 0.6667, 0.6667, 0.4762], ["C", 0.8333, 0.0, 0.4762], ["C", 0.6667, 0.1667, 0.4762], ["C", 0.8333, 0.5, 0.4762], ["C", 0.0, 0.8333, 0.4762], ["C", 0.0, 0.3333, 0.4762], ["Si", 0.1667, 0.6667, 0.4348], ["Si", 0.3333, 0.0, 0.4348], ["Si", 0.1667, 0.1667, 0.4348], ["Si", 0.3333, 0.5, 0.4348], ["Si", 0.5, 0.8333, 0.4348], ["Si", 0.5, 0.3333, 0.4348], ["Si", 0.6667, 0.6667, 0.4348], ["Si", 0.8333, 0.0, 0.4348], ["Si", 0.6667, 0.1667, 0.4348], ["Si", 0.8333, 0.5, 0.4348], ["Si", 0.0, 0.8333, 0.4348], ["Si", 0.0, 0.3333, 0.4348], ["C", 1.0, 0.5, 0.4212], ["C", 0.1667, 0.8333, 0.4212], ["C", 0.0, 0.0, 0.4212], ["C", 0.1667, 0.3333, 0.4212], ["C", 0.3333, 0.6667, 0.4212], ["C", 0.3333, 0.1667, 0.4212], ["C", 0.5, 0.5, 0.4212], ["C", 0.6667, 0.8333, 0.4212], ["C", 0.5, 1.0, 0.4212], ["C", 0.6667, 0.3333, 0.4212], ["C", 0.8333, 0.6667, 0.4212], ["C", 0.8333, 0.1667, 0.4212], ["Si", 1.0, 0.5, 0.3797], ["Si", 0.1667, 0.8333, 0.3797], ["Si", 0.0, 0.0, 0.3797], ["Si", 0.1667, 0.3333, 0.3797], ["Si", 0.3333, 0.6667, 0.3797], ["Si", 0.3333, 0.1667, 0.3797], ["Si", 0.5, 0.5, 0.3797], ["Si", 0.6667, 0.8333, 0.3797], ["Si", 0.5, 1.0, 0.3797], ["Si", 0.6667, 0.3333, 0.3797], ["Si", 0.8333, 0.6667, 0.3797], ["Si", 0.8333, 0.1667, 0.3797], ["C", 0.1667, 0.6667, 0.3659], ["C", 0.3333, 0.0, 0.3659], ["C", 0.1667, 0.1667, 0.3659], ["C", 0.3333, 0.5, 0.3659], ["C", 0.5, 0.8333, 0.3659], ["C", 0.5, 0.3333, 0.3659], ["C", 0.6667, 0.6667, 0.3659], ["C", 0.8333, 0.0, 0.3659], ["C", 0.6667, 0.1667, 0.3659], ["C", 0.8333, 0.5, 0.3659], ["C", 0.0, 0.8333, 0.3659], ["C", 0.0, 0.3333, 0.3659], ["H", 0.1667, 0.6667, 0.3424], ["H", 0.3333, 0.0, 0.3424], ["H", 0.1667, 0.1667, 0.3424], ["H", 0.3333, 0.5, 0.3424], ["H", 0.5, 0.8333, 0.3424], ["H", 0.5, 0.3333, 0.3424], ["H", 0.6667, 0.6667, 0.3424], ["H", 0.8333, 0.0, 0.3424], ["H", 0.6667, 0.1667, 0.3424], ["H", 0.8333, 0.5, 0.3424], ["H", 0.0, 0.8333, 0.3424], ["H", 0.0, 0.3333, 0.3424], ["Si", 0.0013, 0.4951, 0.9992], ["Si", 0.1642, 0.8318, 0.0018], ["Si", 0.9953, 0.9914, 0.9986], ["Si", 0.1664, 0.3289, 0.0004], ["Si", 0.3306, 0.6669, 0.0011], ["Si", 0.333, 0.1661, 0.0013], ["Si", 0.499, 0.4998, 0.0], ["Si", 0.6638, 0.8298, 0.9995], ["Si", 0.4997, 0.9976, 0.0005], ["Si", 0.6634, 0.3323, 0.9989], ["Si", 0.832, 0.6621, 0.0001], ["Si", 0.8317, 0.1644, 0.9996], ["C", 0.1632, 0.6641, 0.0139], ["C", 0.3331, 0.9987, 0.014], ["C", 0.1638, 0.161, 0.0133], ["C", 0.3317, 0.4994, 0.0135], ["C", 0.499, 0.8317, 0.0142], ["C", 0.4984, 0.3329, 0.0142], ["C", 0.6662, 0.665, 0.0136], ["C", 0.8316, 0.9974, 0.0128], ["C", 0.6654, 0.1655, 0.013], ["C", 0.8336, 0.4953, 0.0129], ["C", 0.9978, 0.8297, 0.0144], ["C", 0.9993, 0.3298, 0.0138], ["Si", 0.1653, 0.6657, 0.0553], ["Si", 0.3334, 0.9999, 0.0554], ["Si", 0.1657, 0.1652, 0.0549], ["Si", 0.3332, 0.4999, 0.055], ["Si", 0.5002, 0.8332, 0.0553], ["Si", 0.4999, 0.3335, 0.0552], ["Si", 0.6666, 0.6665, 0.0549], ["Si", 0.8332, 0.9995, 0.0545], ["Si", 0.6666, 0.1666, 0.0547], ["Si", 0.8335, 0.4988, 0.0546], ["Si", 0.9993, 0.8328, 0.0553], ["Si", 0.9996, 0.3326, 0.055], ["C", 0.1667, 0.5, 0.0688], ["C", 0.3333, 0.8333, 0.0688], ["C", 0.1667, 1.0, 0.0688], ["C", 0.3333, 0.3333, 0.0688], ["C", 0.5, 0.6667, 0.0688], ["C", 0.5, 0.1667, 0.0688], ["C", 0.6667, 0.5, 0.0688], ["C", 0.8333, 0.8333, 0.0688], ["C", 0.6667, 1.0, 0.0688], ["C", 0.8333, 0.3333, 0.0688], ["C", 0.0, 0.6667, 0.0688], ["C", 0.0, 0.1667, 0.0688], ["Si", 0.1667, 0.5, 0.1103], ["Si", 0.3333, 0.8333, 0.1103], ["Si", 0.1667, 1.0, 0.1103], ["Si", 0.3333, 0.3333, 0.1103], ["Si", 0.5, 0.6667, 0.1103], ["Si", 0.5, 0.1667, 0.1103], ["Si", 0.6667, 0.5, 0.1103], ["Si", 0.8333, 0.8333, 0.1103], ["Si", 0.6667, 1.0, 0.1103], ["Si", 0.8333, 0.3333, 0.1103], ["Si", 0.0, 0.6667, 0.1103], ["Si", 0.0, 0.1667, 0.1103], ["C", 0.1667, 0.6667, 0.1241], ["C", 0.3333, 0.0, 0.1241], ["C", 0.1667, 0.1667, 0.1241], ["C", 0.3333, 0.5, 0.1241], ["C", 0.5, 0.8333, 0.1241], ["C", 0.5, 0.3333, 0.1241], ["C", 0.6667, 0.6667, 0.1241], ["C", 0.8333, 0.0, 0.1241], ["C", 0.6667, 0.1667, 0.1241], ["C", 0.8333, 0.5, 0.1241], ["C", 0.0, 0.8333, 0.1241], ["C", 0.0, 0.3333, 0.1241], ["Si", 0.1667, 0.6667, 0.1655], ["Si", 0.3333, 0.0, 0.1655], ["Si", 0.1667, 0.1667, 0.1655], ["Si", 0.3333, 0.5, 0.1655], ["Si", 0.5, 0.8333, 0.1655], ["Si", 0.5, 0.3333, 0.1655], ["Si", 0.6667, 0.6667, 0.1655], ["Si", 0.8333, 0.0, 0.1655], ["Si", 0.6667, 0.1667, 0.1655], ["Si", 0.8333, 0.5, 0.1655], ["Si", 0.0, 0.8333, 0.1655], ["Si", 0.0, 0.3333, 0.1655], ["C", 1.0, 0.5, 0.1791], ["C", 0.1667, 0.8333, 0.1791], ["C", 0.0, 0.0, 0.1791], ["C", 0.1667, 0.3333, 0.1791], ["C", 0.3333, 0.6667, 0.1791], ["C", 0.3333, 0.1667, 0.1791], ["C", 0.5, 0.5, 0.1791], ["C", 0.6667, 0.8333, 0.1791], ["C", 0.5, 1.0, 0.1791], ["C", 0.6667, 0.3333, 0.1791], ["C", 0.8333, 0.6667, 0.1791], ["C", 0.8333, 0.1667, 0.1791], ["Si", 1.0, 0.5, 0.2206], ["Si", 0.1667, 0.8333, 0.2206], ["Si", 0.0, 0.0, 0.2206], ["Si", 0.1667, 0.3333, 0.2206], ["Si", 0.3333, 0.6667, 0.2206], ["Si", 0.3333, 0.1667, 0.2206], ["Si", 0.5, 0.5, 0.2206], ["Si", 0.6667, 0.8333, 0.2206], ["Si", 0.5, 1.0, 0.2206], ["Si", 0.6667, 0.3333, 0.2206], ["Si", 0.8333, 0.6667, 0.2206], ["Si", 0.8333, 0.1667, 0.2206], ["C", 0.1667, 0.6667, 0.2344], ["C", 0.3333, 0.0, 0.2344], ["C", 0.1667, 0.1667, 0.2344], ["C", 0.3333, 0.5, 0.2344], ["C", 0.5, 0.8333, 0.2344], ["C", 0.5, 0.3333, 0.2344], ["C", 0.6667, 0.6667, 0.2344], ["C", 0.8333, 0.0, 0.2344], ["C", 0.6667, 0.1667, 0.2344], ["C", 0.8333, 0.5, 0.2344], ["C", 0.0, 0.8333, 0.2344], ["C", 0.0, 0.3333, 0.2344], ["H", 0.1667, 0.6667, 0.2579], ["H", 0.3333, 0.0, 0.2579], ["H", 0.1667, 0.1667, 0.2579], ["H", 0.3333, 0.5, 0.2579], ["H", 0.5, 0.8333, 0.2579], ["H", 0.5, 0.3333, 0.2579], ["H", 0.6667, 0.6667, 0.2579], ["H", 0.8333, 0.0, 0.2579], ["H", 0.6667, 0.1667, 0.2579], ["H", 0.8333, 0.5, 0.2579], ["H", 0.0, 0.8333, 0.2579], ["H", 0.0, 0.3333, 0.2579], ["O", 0.8414, 0.1799, 0.6366], ["O", 0.1403, 0.6843, 0.7895], ["O", 0.3052, 0.2449, 0.6898], ["O", 0.1658, 0.3434, 0.6366], ["O", 0.891, 0.6907, 0.8512], ["O", 0.9765, 0.4454, 0.8398], ["Sn", 0.3486, 0.8482, 0.6614], ["Sn", 0.0054, 0.2923, 0.9406], ["O", 0.8115, 0.7677, 0.9087], ["Sn", 0.321, 0.6834, 0.7686], ["O", 0.6098, 0.2839, 0.6952], ["O", 0.8361, 0.657, 0.9649], ["Sn", 0.9774, 0.8039, 0.9383], ["O", 0.0506, 0.0766, 0.8093], ["O", 0.1674, 0.3201, 0.9647], ["O", 0.9939, 0.081, 0.6902], ["O", 0.3536, 0.0052, 0.6868], ["Sn", 0.1783, 0.6366, 0.9309], ["O", 0.841, 0.4056, 0.7407], ["Sn", 0.1664, 0.073, 0.6682], ["O", 0.3317, 0.1678, 0.6366], ["O", 0.0016, 0.3651, 0.6881], ["O", 0.0448, 0.8655, 0.6851], ["Sn", 0.3317, 0.0011, 0.9396], ["O", 0.028, 0.675, 0.9159], ["Sn", 0.7267, 0.4863, 0.7235], ["O", 0.3405, 0.8444, 0.918], ["O", 0.4982, 0.5549, 0.863], ["O", 0.6743, 0.8578, 0.6362], ["O", 0.6386, 0.4215, 0.8467], ["Sn", 0.7027, 0.6106, 0.875], ["O", 0.987, 0.9696, 0.9631], ["O", 0.1686, 0.6747, 0.6789], ["O", 0.7274, 0.1199, 0.6871], ["O", 0.4732, 0.1729, 0.9155], ["O", 0.1984, 0.5739, 0.7351], ["O", 0.5985, 0.1138, 0.7493], ["O", 0.7439, 0.8312, 0.691], ["O", 0.3372, 0.8791, 0.7552], ["O", 0.8088, 0.9439, 0.7459], ["Sn", 0.9046, 0.0857, 0.7795], ["Sn", 0.9977, 0.6859, 0.6619], ["O", 0.3444, 0.1676, 0.9645], ["O", 0.6508, 0.3343, 0.9635], ["O", 0.8043, 0.4636, 0.7999], ["Sn", 0.5038, 0.3542, 0.9397], ["O", 0.8463, 0.6759, 0.6359], ["Sn", 0.5354, 0.0612, 0.7092], ["O", 0.3503, 0.5312, 0.6861], ["O", 0.3299, 0.3327, 0.9108], ["O", 0.5756, 0.2125, 0.8084], ["O", 0.6519, 0.8251, 0.9639], ["O", 0.9943, 0.4977, 0.6367], ["Sn", 0.301, 0.4842, 0.8845], ["Sn", 0.9034, 0.8744, 0.8313], ["O", 0.5188, 0.7052, 0.7444], ["Sn", 0.5483, 0.2537, 0.876], ["Sn", 0.4913, 0.0266, 0.7866], ["O", 0.3321, 0.5491, 0.7953], ["Sn", 0.182, 0.4977, 0.6636], ["O", 0.0306, 0.2534, 0.7554], ["O", 0.4783, 0.8392, 0.8004], ["O", 0.7818, 0.1397, 0.8018], ["O", 0.3344, 0.139, 0.8619], ["O", 0.1661, 0.8394, 0.9651], ["O", 0.4974, 0.9961, 0.6354], ["Sn", 0.9822, 0.6129, 0.8206], ["O", 0.2983, 0.6242, 0.8549], ["Sn", 0.5079, 0.8236, 0.9369], ["O", 0.9985, 0.9957, 0.8671], ["O", 0.685, 0.1915, 0.8641], ["O", 0.8537, 0.5185, 0.6856], ["O", 0.3277, 0.6872, 0.9654], ["O", 0.1715, 0.84, 0.6353], ["O", 0.0009, 0.0126, 0.6365], ["O", 0.4907, 0.9887, 0.964], ["O", 0.6341, 0.442, 0.9029], ["Sn", 0.4592, 0.6602, 0.8284], ["O", 0.0255, 0.4868, 0.9627], ["O", 0.1999, 0.2896, 0.8587], ["O", 0.5929, 0.5251, 0.6971], ["O", 0.5039, 0.4904, 0.637], ["O", 0.6143, 0.4873, 0.7591], ["Sn", 0.8187, 0.9502, 0.8941], ["O", 0.1089, 0.4417, 0.909], ["Sn", 0.8032, 0.3189, 0.6675], ["Sn", 0.1746, 0.1467, 0.8921], ["O", 0.981, 0.7889, 0.801], ["O", 0.8303, 0.7046, 0.737], ["O", 0.3834, 0.6322, 0.916], ["O", 0.158, 0.9843, 0.9166], ["O", 0.9873, 0.1389, 0.9107], ["Sn", 0.4886, 0.3539, 0.6682], ["O", 0.4948, 0.4986, 0.9643], ["O", 0.6203, 0.6255, 0.8073], ["O", 0.8322, 0.1703, 0.9634], ["O", 0.4876, 0.8522, 0.6929], ["O", 0.1, 0.9736, 0.7449], ["Sn", 0.1541, 0.8731, 0.7731], ["O", 0.7856, 0.885, 0.7981], ["O", 0.2964, 0.0223, 0.8006], ["O", 0.7227, 0.816, 0.8572], ["O", 0.6506, 0.9542, 0.9074], ["Sn", 0.9312, 0.905, 0.7179], ["Sn", 0.8136, 0.0072, 0.6638], ["Sn", 0.5334, 0.6862, 0.7004], ["O", 0.6633, 0.3319, 0.6378], ["Sn", 0.0147, 0.3975, 0.7327], ["O", 0.3842, 0.3324, 0.8001], ["Sn", 0.6901, 0.7221, 0.7671], ["Sn", 0.2539, 0.1826, 0.8253], ["O", 0.3285, 0.6727, 0.6355], ["Sn", 0.7814, 0.2889, 0.8269], ["Sn", 0.594, 0.4187, 0.8016]]}, "definitions": "The barrier for holes is the channel's valence edge less the insulator's, and that for electrons is the insulator's conduction edge less the channel's. By our own rule, the glass's valence edge passes over one filled level for every 20 anions, which in oxides usually puts it 0.2 to 0.7 eV under the highest, and with nitrogen can put it further. Its conduction edge passes over up to as many empty levels that are spread over fewer than ten atoms.", "run_times": ["r²SCAN and HSE06 on the channel's crystal (8 atoms): 8 s on 16 vCPUs (Intel Xeon).", "melt, quench and vibrations of the glass with PET-MAD, 6 runs (111 atoms): 838 to 2,584 s each on 4 vCPUs (AMD EPYC, Intel Xeon).", "r²SCAN relaxation of the glass in the DFT code, 6 runs (111 atoms): 96 to 337 s each on 16 vCPUs (AMD EPYC).", "levels of the glass in the DFT code, once with HSE06 and twice with dielectric-dependent PBE0, 6 runs (111 atoms): 281 to 1,157 s each on 16 vCPUs (AMD EPYC, Intel Xeon).", "melt and quench of the insulator on the channel with PET-MAD, 10 runs (282 atoms): 877 to 2,039 s each on 16 vCPUs (AMD EPYC, Intel Xeon).", "r²SCAN relaxation of the stack in the DFT code, 10 runs (378 atoms): 220 to 1,164 s each on 16 vCPUs (AMD EPYC, Intel Xeon)."]}